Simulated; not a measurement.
{"formula": "Cm2Cu2I", "space_group": "P-6m2", "property": "magnetic ground state among collinear orders", "method": {"name": "r²SCAN+rVV10", "program": "dft", "known_error": "On compounds of Ce, Yb and the actinides in our tests, it told rightly whether a magnet has a net moment or is an antiferromagnet in 29 of 41, and gave moments to 30 of 43 that have no magnetic order."}, "notes": ["The moments are spins alone, and a site's is that within a sphere whose radius is about 0.4 of its atom's shortest bond.", "The values with spin–orbit coupling rest on a further run, with no atom moved and the spins started along c. All the others leave it out.", "Nearly all the compounds of Cm from which the hull is built are copies of like elements' compounds, so a missing competing phase is likelier than usual."], "caution": "Some of these results are doubtful; see the notes after them.", "values": {"magnetic_order": "antiferromagnetic", "kind_of_order_is_decided_in_this_method": true, "net_moment_μB_per_formula_unit": 0.0, "site_moments_μB": {"Cm": [6.89, -6.89]}, "with_spin_orbit": {"sizes_of_spin_moments_μB": {"Cm": 6.73}}, "without_it_on_the_same_k_points": {"sizes_of_spin_moments_μB": {"Cm": 6.89}}, "list_of_orders": [{"order": "the ground state's order (spins opposed in all of the Cm–Cm pairs at 3.45 Å, 2/3 at 4.15 Å, all at 4.91 Å and 1/3 at 6.43 Å)", "energy_meV_per_magnetic_atom": -49}, {"order": "spins opposed in all of the Cm–Cm pairs at 3.45 Å, 2/3 at 4.15 Å, none at 4.91 Å and 2/3 at 6.43 Å", "energy_meV_per_magnetic_atom": -48}, {"order": "spins opposed in all of the Cm–Cm pairs at 3.45 Å, none at 4.15 Å, none at 4.91 Å and none at 6.43 Å", "energy_meV_per_magnetic_atom": -24}, {"order": "spins opposed in none of the Cm–Cm pairs at 3.45 Å, 2/3 at 4.15 Å, all at 4.91 Å and 1/3 at 6.43 Å", "energy_meV_per_magnetic_atom": -19.0}, {"order": "parallel spins", "energy_meV_per_magnetic_atom": 0}]}, "structure": {"cell": {"a": 4.143, "c": 8.374}, "sites": [["Cm", "2g", 0, 0, 0.2061], ["Cu", "1c", "1/3", "2/3", 0], ["Cu", "1e", "2/3", "1/3", 0], ["I", "1d", "1/3", "2/3", 0.5]], "relaxed_in": "r²SCAN+rVV10", "starting_structure": "a calculated one, made by putting other elements into a structure from the Materials Project or the Crystallography Open Database, with its cell estimated from like compounds, by learned potentials and a fit to DFT's volumes"}, "ground_state": {"method": "r²SCAN+rVV10", "program": "dft", "energy_above_hull_meV_per_atom": 0}, "notes_on_the_results": {"notes": ["By their coarse meshes of k-points, the list's energies can be several meV off.", "Spins are opposed in all of the Cm–Cm pairs at 3.45 Å and in 2/3 at 4.14 Å. The spins form alternating (102) layers, 2.7 Å apart.", "This is the lowest state found from eight collinear starts. The list's distances and energies, per Cm, are from rougher runs with fewer k-points, on the structure relaxed from parallel spins. With the two compared states relaxed and with the full k-points, this state lies 50 meV per Cm below parallel spins. The list leaves out further states, from −18.0 up.", "By our own fit to the orders' energies, the couplings compete. So a non-collinear order, which this search leaves out, is likely to be lower.", "r²SCAN+rVV10 can choose the wrong magnetic order in a metal."]}}